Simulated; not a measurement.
{"formula": "Ca2As2O7", "space_group": "C2/m", "property": "band gap under pressure", "method": {"name": "r²SCAN, from cells of slightly less and more volume with the shape and atoms relaxed, at 0 K", "program": "dft", "known_error": "In our tests of r²SCAN on nine mostly stiff crystals without moments, the gap's dE/d ln V was on average 1.0 eV from the measured one and its dE/dP 7 meV per GPa, though a soft crystal's error per GPa can be many times that."}, "notes": ["The remaining notes are on the crystal's structure and ground state.", "A real form can lie above another if it is made at high pressure or temperature. DFT can also misrank two forms, as r²SCAN puts rutile above anatase, and hcp Co above bcc.", "The gap in r²SCAN is typically 20 to 30% too narrow, by our tests."], "caution": "The crystal's structure or ground state is in some doubt; see the notes after the results.", "structure": {"cell": {"a": 7.064, "b": 9.321, "c": 4.909, "beta": 101.5}, "sites": [["Ca", "4g", 0, 0.3067, 0], ["As", "4i", 0.226, 0, 0.4092], ["O", "2c", 0, 0, 0.5], ["O", "4i", 0.381, 0, 0.7135], ["O", "8j", 0.234, 0.1494, 0.2236]], "relaxed_in": "r²SCAN", "starting_structure": "a calculated one from the Materials Project"}, "values": {"gap_slope_with_pressure_meV_per_GPa": 50.8, "gap_slope_with_log_volume_eV": -4.43, "least_direct_gap_slope_with_log_volume_eV": -4.35, "hydrostatic_bulk_modulus_GPa": 87.3}, "ground_state": {"method": "r²SCAN", "program": "dft", "energy_above_hull_meV_per_atom": 9, "band_gap_eV": 4.47, "magnetic_order": "none"}, "notes_on_the_results": {"notes": ["With 2% less and more volume (steps of 0.02 in ln V), and the shape and atoms relaxed, the pressure changes by +1.81 and −1.68 GPa, which is a bulk modulus of 87.3 GPa. Each 1% of volume changes a by 0.25%, b by 0.47% and c by 0.32%, and the angles too.", "The r²SCAN gap changes by +88 meV when squeezed and by −90 meV when stretched, so dE/d ln V is −4.43 eV and dE/dP is 50.8 meV per GPa.", "The least direct gap changes by +87 meV when squeezed and by −87 meV when stretched, so its dE/d ln V is −4.35 eV and its dE/dP is 49.9 meV per GPa.", "The remaining notes are on the crystal's structure and ground state.", "The crystal lies 9 meV per atom above another structure of this formula, one built by analogy with a form of Ca₂V₂O₇, in space group P-1."]}, "run_times": {"this_property": ["r²SCAN relaxation in a fixed cell, 9 runs (11 atoms, 256 k-points): from 14 s (1 step) to 39 s (6 steps) on 16 vCPUs, summing to 3.7 min.", "r²SCAN single point with band energies, 3 runs (11 atoms, bands at 66 k-points): from 8 s (75 k-points) to 15 s (60 k-points) on 4 vCPUs, summing to 31 s.", "Together these used 61 vCPU-minutes."]}}